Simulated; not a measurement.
{"formula": "Bi4As3S", "space_group": "Pm", "property": "electric field gradients and quadrupole couplings", "method": {"name": "r²SCAN+rVV10", "program": "dft", "known_error": "In our tests on 74 crystals, 83 quadrupole couplings of various elements lay typically 10% from the measured ones, and within 25% four times in five, though small ones can be far off."}, "notes": ["The gradients are for atoms at rest. Vzz is the tensor's principal value of largest size. A coupling is the size of eQVzz/h, for the isotope's tabulated quadrupole moment Q (Stone, IAEA, INDC(NDS)-0833, 2021, and for Bi arXiv:2503.19488). A site's number counts its element's sites in the structure's order. The gradients are calculated with harder PAW data than usual, which can change the gradients at elements other than Bi by about a tenth.", "Spin–orbit coupling is left out, which can move the gradients at and beside Bi. In our tests it moved some heavy elements' by next to nothing, and Bi's in Bi₂Se₃ by over half."], "caution": "Some of these results are doubtful; see the notes after them.", "structure": {"cell": {"a": 7.36, "b": 4.334, "c": 7.211, "beta": 110.33}, "sites": [["Bi", "1a", 0, 0, 0], ["Bi", "1a", 0.4951, 0, 0.4957], ["Bi", "1b", 0.0046, 0.5, 0.5115], ["Bi", "1b", 0.5029, 0.5, 0.012], ["As", "1a", 0.214, 0, 0.7456], ["As", "1a", 0.7135, 0, 0.2454], ["As", "1b", 0.2118, 0.5, 0.2425], ["S", "1b", 0.6937, 0.5, 0.736]], "relaxed_in": "r²SCAN+rVV10", "starting_structure": "a calculated one from the Alexandria database"}, "values": {"sites": {"Bi1": {"Vzz_1e21_V_per_m2": -8.76, "asymmetry": 0.68, "Vzz_axis": "at 31° to its shortest bond (to As)", "isotope": "209Bi", "quadrupole_coupling_size_MHz": 89.4, "highest_NQR_line_MHz": 14.3}, "Bi2": {"Vzz_1e21_V_per_m2": -32.1, "asymmetry": 0.62, "Vzz_axis": "at 16° to its shortest bond (to As)", "isotope": "209Bi", "quadrupole_coupling_size_MHz": 328, "highest_NQR_line_MHz": 52.9}, "Bi3": {"Vzz_1e21_V_per_m2": -15.0, "asymmetry": 0.75, "Vzz_axis": "at 51° to its shortest bond (to As)", "isotope": "209Bi", "quadrupole_coupling_size_MHz": 153, "highest_NQR_line_MHz": 24.3}, "Bi4": {"Vzz_1e21_V_per_m2": 43.8, "asymmetry": 0.38, "Vzz_axis": "towards a neighbouring S", "isotope": "209Bi", "quadrupole_coupling_size_MHz": 447, "highest_NQR_line_MHz": 73.7}, "As1": {"Vzz_1e21_V_per_m2": -3.62, "asymmetry": 0.58, "isotope": "75As", "quadrupole_coupling_size_MHz": 27.3, "highest_NQR_line_MHz": 14.4}, "As2": {"Vzz_1e21_V_per_m2": -4.25, "asymmetry": 0.3, "isotope": "75As", "quadrupole_coupling_size_MHz": 32.0, "highest_NQR_line_MHz": 16.2}, "As3": {"Vzz_1e21_V_per_m2": -2.8, "asymmetry": 0.72, "isotope": "75As", "quadrupole_coupling_size_MHz": 21.0, "highest_NQR_line_MHz": 11.4}, "S": {"Vzz_1e21_V_per_m2": -2.93, "asymmetry": 0.17, "isotope": "33S", "quadrupole_coupling_size_MHz": 4.92, "highest_NQR_line_MHz": 2.47}}}, "ground_state": {"method": "r²SCAN+rVV10", "program": "dft", "energy_above_hull_meV_per_atom": 73, "magnetic_order": "none"}, "notes_on_the_results": {"notes": ["At Bi1, a coarser mesh of k-points changes the gradient by 6%.", "By Löwdin's projections, Bi2's p orbital along the axis of Vzz holds 0.91 electrons, and the two across it 0.82 each on average; Bi3's p orbital along the axis of Vzz holds 0.94 electrons, and the two across it 0.87 each on average; Bi4's p orbital along the axis of Vzz holds 0.77 electrons, and the two across it 0.92 each on average. These counts move charge from anions to cations, so they compare only between sites with like neighbours, and to about 0.03 electron. In our tests an imbalance of under 0.2 electron followed the gradient poorly.", "At As1, As2, As3 and S, a coarser mesh of k-points may change the gradient by up to a quarter, or by 0.04 × 10²¹ V/m² where it is small."]}, "run_times": {"this_property": ["r²SCAN+rVV10 single point with electric field gradients, 2 runs (8 atoms, 800 eV cutoff): 50 s (896 k-points) and 1.9 min (1,920 k-points) on 16 vCPUs (AMD EPYC).", "r²SCAN+rVV10 single point (8 atoms, 420 k-points): 16 s on 16 vCPUs (AMD EPYC).", "Together these used 48 vCPU-minutes."]}}